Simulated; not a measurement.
{"formula": "NaI3O8", "space_group": "P-4", "property": "doping limits", "method": {"name": "r²SCAN supercells of the charged native defects, at one k-point, corrected for their size, and set against HSE06's band edges", "program": "VASP 6.6.1, with our DFT code for the band edges and the permittivity, and pydefect 0.10.1 for the correction", "known_error": "Where two crystals' limits differed by 0.75 eV or more, the one with the lower value had reached the higher measured carrier density in 26 of 26 p-type pairs, mostly against three oxides, and 36 of 47 n-type ones, and in wide gaps the limits can be too hopeful by 0.7 eV or more."}, "notes": ["The limits are from vacancies of Na, I and O; the vacancy of a whole I₃O₈ ion; interstitial Na, I and O; the antisites O on Na, O on I, Na on O, I on O, I on Na and Na on I. Of the sites of O, only three were calculated. Net charges are in brackets, with any spin. With its electrons paired, each is taken at its usual charges, or, if it has none, at growing charges of both signs, up to one that is too great for it, and beyond 4 only as far as its ions' full charges lead. Unpaired electrons are tried where one of those states has a level for them. A listed state needn't be the defect's stable one anywhere in the gap, and at a high charge may include carriers that the host traps beside it. No molecular ion was calculated as an interstitial. The supercell has 48 atoms, and its images lie 10.0 Å apart. There, at one mean-value k-point, away from Γ, VASP relaxed 139 defect structures with PBEsol, and then, with r²SCAN, each defect's best at each charge that it held. A relaxation stops, often at its first step in the second functional, once it is predicted to gain under 4 meV more in the first or 8 meV in the second, and that gain is counted. One that runs out of steps may have up to 50 meV left. The size correction (after Kumagai and Oba) uses a static permittivity of 7.1 to 17.6 by axis.", "A limit is the Fermi level at which the first of these native defects costs nothing, and says nothing of whether a dopant dissolves or is shallow. The growth may be as rich in I as the element is at 0 K, and isn't limited by the hot gas.", "The remaining notes are on the crystal's structure and ground state.", "The gap in r²SCAN is typically 20 to 30% too narrow, by our tests."], "caution": "Some of these results are doubtful; see the notes after them.", "structure": {"cell": {"a": 8.15, "c": 5.766}, "sites": [["Na", "1a", 0, 0, 0], ["Na", "1c", 0.5, 0.5, 0], ["I", "2g", 0, 0.5, 0.1059], ["I", "4h", 0.23, 0.2482, 0.613], ["O", "4h", 0.0133, 0.2257, 0.6583], ["O", "4h", 0.0891, 0.7343, 0.1412], ["O", "4h", 0.1675, 0.4472, 0.3017], ["O", "4h", 0.2682, 0.4272, 0.7873]], "relaxed_in": "r²SCAN", "starting_structure": "a calculated one from the Materials Project"}, "values": {"host_band_gap_eV": 4.65, "p_type_limit_above_valence_band_eV": null, "n_type_limit_below_conduction_band_eV": 2.17, "growth_for_these_limits": "the one that needs the least gas"}, "ground_state": {"method": "r²SCAN", "program": "our DFT code", "energy_above_hull_meV_per_atom": 0, "magnetic_order": "none"}, "notes_on_the_results": {"notes": ["Aligned by the mean electrostatic potential, HSE06's valence-band top lies 0.65 eV below r²SCAN's, and its conduction-band bottom 0.29 eV above r²SCAN's, whose gap is 3.72 eV with the supercell's settings. These values leave out spin–orbit coupling, which narrows the ground state's gap by 0.09 eV. The chemical potentials are bounded by the crystal's competing phases, calculated in our DFT code with r²SCAN at 0 K, and by O₂ at 1000 K and 1 bar, with free energies from CODATA and the NIST-JANAF tables. Any lower form of its own formula is ignored.", "p-type limit: not settled, since the whole cell rearranged around I on O (5+), which might pin first. The structures that did settle put it at 1.42 eV or more, counted from the valence-band top into the gap. With the Fermi level at that value, the O vacancy (2+) costs nothing. This is with chemical potentials, counted from the elements at 0 K, of −3.74 eV for Na, 0.00 eV for I and −0.35 eV for O, in equilibrium with elemental I and solid NaIO₃ from the Materials Project. By these energies the crystal can't form from O₂ at 1000 K and 1 bar (−1.10 eV for O), so the growth that needs the least of that gas is taken, whether or not it is the best. For p-type doping it is usually the worst.", "In that growth, with the Fermi level at the valence-band top, the formation energies, in the order in which the donors would pin it, are −2.83 eV for the O vacancy (2+), −5.13 eV for I on Na (4+), −3.46 eV for Na on O (3+), −1.14 eV for interstitial Na (+), −3.13 eV for I on Na (3+, spin 1/2), −4.68 eV for interstitial I (5+), −2.73 eV for I on O (3+), −3.05 eV for I on O (4+, spin 1/2), −1.49 eV for Na on O (2+, spin 1/2), −1.13 eV for I on O (2+, spin 1/2), −0.50 eV for I on O (+), −0.38 eV for the O vacancy (+, spin 1/2), −0.79 eV for O on Na (3+), −0.36 eV for O on Na (4+, spin 1/2), −0.04 eV for O on Na (2+, spin 1/2), 0.15 eV for Na on O (+) and 0.24 eV for O on Na (+, spin 1). Where a defect costs more at a greater charge, by these energies it never takes that charge with the Fermi level in the gap. For the I₃O₈ vacancy (+), interstitial I (4+), O on I (+), O on I (3+), O on I (2+) and I on O (7+) there is only a rough estimate from PBEsol, by which each would pin the Fermi level later. Around the O vacancy (2+), its 2 nearest I (at first 1.94 to 2.05 Å away) move by 0.2 to 0.4 Å outwards.", "n-type limit: 2.17 eV, counted from the conduction-band bottom into the gap. With the Fermi level there, Na on I (4−) costs nothing. This is in the same growth.", "In that growth, with the Fermi level at the conduction-band bottom, the formation energies, in the order in which the acceptors would pin it, are −8.69 eV for Na on I (4−), −9.32 eV for the I vacancy (5−), −1.72 eV for the Na vacancy (−), −6.23 eV for the I vacancy (4−, spin 1/2), −3.10 eV for interstitial O (2−), −4.76 eV for O on I (4−, spin 1/2), −5.13 eV for O on I (5−), −2.98 eV for O on I (3−), −2.52 eV for O on Na (3−), −3.09 eV for O on Na (4−, spin 1/2), −0.95 eV for O on I (2−, spin 1/2), −0.94 eV for O on Na (2−, spin 1/2), −0.36 eV for interstitial O (−, spin 1/2), 0.39 eV for I on O (−), 0.66 eV for O on Na (−), 1.31 eV for Na on O (−) and 1.76 eV for O on I (−). For a lower form of O on Na (3−), a lower form of O on I (5−), O on I (7−), a lower form of Na on O (−), Na on O (3−), Na on O (2−) and I on O (3−) there is only a rough estimate from PBEsol, by which each would pin the Fermi level later. Na on I (4−) has 6 O at 2.26 to 2.52 Å, where I had 3 O at 1.79 to 1.94 Å, and lies 0.3 Å off the site, and 2 I atoms have moved 0.8 Å off their sites.", "HSE06 often falls short in a gap this wide. DD-RSH-CAM, a hybrid whose exact exchange follows the crystal's screening in r²SCAN, puts the band edges 6.1 eV apart, by our DFT code and without spin–orbit coupling. In oxides that is often 0.5 eV or more too wide. With its edges in place of HSE06's, the same defects would give an n-type limit of 2.62 eV. In our tests on four oxides and nitrides, published n-type limits lay within about 0.2 eV of DD-RSH-CAM's, and three p-type ones between the two hybrids'.", "A hole or an electron in a wide orbital that is made of a band's own states is taken to move with that band's edge from r²SCAN to HSE06. The formation energies above include that change, which is 0.65 eV for O on Na (4+, spin 1/2)."]}, "run_times": {"this_property": ["Our DFT code, r²SCAN single point (24 atoms, 24 k-points): 20 s on 4 vCPUs (Intel Xeon).", "Our DFT code, HSE06 single point with band energies (24 atoms, 16 k-points, bands at 2 k-points): 1.9 min on 16 vCPUs (AMD EPYC).", "Our DFT code, r²SCAN single point with band energies (24 atoms, 54 k-points, bands at 4 k-points): 25 s on 4 vCPUs (AMD EPYC).", "Our DFT code, r²SCAN DFPT Γ-point phonons, permittivity and Born charges with their ground state (24 atoms, 24 k-points, 96-point k-mesh for the field's response in a reduced basis): 22 min on 16 vCPUs (Intel Xeon).", "pydefect, finite-size charge corrections, 177 runs: 1 to 4 s each on 4 vCPUs, summing to 5.5 min.", "Our DFT code, r²SCAN DFPT permittivity and Born charges with their ground state (24 atoms, 24 k-points, further k-points of its own for the field's response): 26 s on 16 vCPUs (AMD EPYC).", "Our DFT code, RPA@r²SCAN dielectric matrix at one q-point with its ground state (24 atoms, 2 k-points, 1,598 empty bands, 150 eV screening cutoff): 73 s on 16 vCPUs (Intel Xeon).", "Our DFT code, DD-RSH-CAM single point (24 atoms, 16 k-points): 1.7 min on 16 vCPUs (Intel Xeon).", "Our DFT code, DD-RSH-CAM's screened stand-in single point with band energies (24 atoms, 16 k-points, bands at 2 k-points): 87 s on 16 vCPUs (Intel Xeon).", "Its runs, timed or not, include those on the perfect crystal, and any on an element, but not those behind its hull of competing phases."]}}